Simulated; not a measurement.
{"formula": "Cu2HfTeSe2", "space_group": "C2/m", "property": "relaxed structure and formation energy", "method": {"name": "r²SCAN", "program": "dft", "known_error": "On compounds other than oxides and halides in our tests, it missed measured formation enthalpies by 0.06 eV per atom and volumes by 1.6% on average. Its competing phases and elements may have used any of our builds. Put on one zero, their energies agreed within 0.13 meV per atom in nine of ten, but about one magnetic run in fifty ended in another state."}, "notes": ["A learned potential took the relaxation's first steps, and DFT finished it. No distortion of lower symmetry was looked for, except any that an order of spins or orbitals brings, so the crystal may be unstable against one.", "The values with spin–orbit coupling rest on a further run, with no atom moved. All the others leave it out.", "The hull is built from a list of measured and predicted phases of these elements, in the same method. Most of those were relaxed by a learned potential and then loosely by DFT, which in a few left the potential's cell as it was.", "In our tests the cohesive energies of 22 transition metals missed by 0.4 eV per atom on average, and a compound carries its elements' errors in proportion.", "A label such as Cu1 counts that element's sites, in the structure's order.", "Our list of phases has no other structure of this formula, so none was compared.", "r²SCAN puts Cu's and Ag's filled d levels too high, so such a compound's gap is typically 0.6 to 1.1 eV too narrow, and can close."], "caution": "Some of these results are doubtful; see the notes after them.", "structure": {"cell": {"a": 19.771, "b": 3.958, "c": 7.204, "beta": 100.06}, "sites": [["Cu", "4i", 0.0467, 0, 0.1555], ["Cu", "4i", 0.2882, 0, 0.5765], ["Hf", "4i", 0.3593, 0, 0.9551], ["Te", "4i", 0.2505, 0, 0.2166], ["Se", "4i", 0.0793, 0, 0.8407], ["Se", "4i", 0.4135, 0, 0.6605]], "relaxed_in": "r²SCAN", "before_relaxation": {"source": "a calculated one from the Open Quantum Materials Database", "space_group": "C2/m", "cell": {"a": 19.78, "b": 3.971, "c": 7.199, "beta": 99.1}, "sites": [["Cu", "4i", 0.0458, 0, 0.1583], ["Cu", "4i", 0.2897, 0, 0.5741], ["Hf", "4i", 0.3598, 0, 0.9521], ["Te", "4i", 0.2494, 0, 0.2133], ["Se", "4i", 0.0809, 0, 0.8409], ["Se", "4i", 0.4153, 0, 0.6552]]}}, "values": {"formation_energy_eV_per_atom": -0.765, "energy_above_hull_meV_per_atom": 49, "cohesive_energy_eV_per_atom": 4.34, "band_gap_eV": 0.42, "gap_is_direct": false, "least_direct_gap_eV": 0.67, "density_g_per_cm3": 7.07, "volume_Å3_per_atom": 23.13, "magnetic_order": "none", "formation_energy_with_spin_orbit_eV_per_atom": -0.76, "band_gap_with_spin_orbit_eV": 0.37, "least_direct_gap_with_spin_orbit_eV": 0.62, "dimensions_of_bonding": 3, "is_polar": false, "nearest_neighbours_Å": {"Cu–Se": 2.43, "Hf–Se": 2.54, "Cu–Te": 2.57}, "neighbours": {"Cu1": "4 Se (2 at 2.43, 1 at 2.46 and 1 at 2.50 Å), 1 Cu at 2.64 Å and 2 Hf at 2.92 Å [CuSe₄ tetrahedron, angles 103 to 116°]", "Cu2": "1 Se at 2.44 Å, 3 Te (1 at 2.57 and 2 at 2.67 Å), 2 Cu at 2.61 Å and 1 Hf at 2.84 Å [CuSeTe₃ tetrahedron, angles 96 to 120°]", "Hf": "3 Se (1 at 2.54 and 2 at 2.63 Å), 3 Cu (1 at 2.84 and 2 at 2.92 Å) and 3 Te (2 at 3.04 and 1 at 3.10 Å) [HfSe₃Te₃ octahedron, angles 74 to 104°]", "Te": "3 Cu (1 at 2.57 and 2 at 2.67 Å) and 3 Hf (2 at 3.04 and 1 at 3.10 Å)", "Se1": "2 Cu at 2.46 and 2.50 Å and 2 Hf at 2.63 Å", "Se2": "3 Cu (2 at 2.43 and 1 at 2.44 Å) and 1 Hf at 2.54 Å"}, "shortest_distances_of_other_pairs_Å": {"Hf–Hf": 3.96}, "lowest_mixture_of_other_formulas": [{"formula": "HfSe2", "space_group": "P-3m1", "share_of_atoms": 0.5, "formation_energy_eV_per_atom": -1.554, "structure_is_from": "the Materials Project"}, {"formula": "Cu7Te4", "space_group": "P-3m1", "share_of_atoms": 0.458, "formation_energy_eV_per_atom": -0.081, "structure_is_from": "OQMD"}, {"formula": "Cu", "share_of_atoms": 0.042}], "energy_above_that_mixture_meV_per_atom": 49}, "notes_on_the_results": {"notes": ["With a gap as narrow as this crystal's, r²SCAN can put the wrong valley lowest, as it does in Ge.", "Through its 4 Se, Cu1 shares edges with 1 Cu and 2 Hf, and corners with 4 Cu (Cu–Se–Cu 109 to 111°) and 2 Hf. Through its 3 Te and 1 Se, Cu2 shares a face with 1 Hf, edges with 2 Cu, and corners with 4 Cu (Cu–Te/Se–Cu 96 to 111°) and 7 Hf. Through its 3 Te and 3 Se, Hf shares a face with 1 Cu, edges with 2 Cu and 4 Hf, and corners with 9 Cu.", "The formation energy is relative to fcc Cu, hcp Hf, trigonal Te and trigonal Se.", "No moments survive from a start with parallel spins.", "The band gap is indirect, from Γ to the zone-boundary point k = (0, 0, 0.5). The least direct gap lies at a point near k = (0.51, 0, 0.05). Here k is in the reciprocal axes of the conventional cell."]}, "run_times": {"relaxation_and_ground_state": ["The learned potential PET-MAD, first guess at the structure, which DFT may not use (12 atoms): 17 s on 4 vCPUs (AMD EPYC).", "r²SCAN single point, 4 runs (12 atoms): from 14 s (60 k-points) to 26 s (150 k-points) on 4 vCPUs (AMD EPYC), summing to 80 s.", "r²SCAN relaxation (12 atoms, 80 k-points, 6 steps): 14 s on 16 vCPUs (AMD EPYC).", "r²SCAN single point with band energies (12 atoms, 96 k-points, bands at 130 k-points): 20 s on 16 vCPUs (AMD EPYC).", "r²SCAN single point with band energies, 2 runs (12 atoms, 96 k-points): 20 s (bands at 11 k-points) and 24 s (bands at 21 k-points) on 4 vCPUs (AMD EPYC).", "r²SCAN+SOC single point with band energies (12 atoms, 60 k-points, bands at 13 k-points): 25 s on 16 vCPUs (AMD EPYC).", "Together these used 25 vCPU-minutes."]}}